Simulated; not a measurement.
{"formula": "FePO4", "space_group": "Pnma", "property": "lattice thermal conductivity", "of": {"temperature_K": 300}, "method": {"name": "the phonons' Boltzmann equation with three-phonon, four-phonon and isotope scattering but none by spins, and wave-like tunnelling between branches, on forces from r²SCAN+U", "program": "The DFT code, phono3py 4.13 and FourPhonon 1.3, with our own scripts for the force constants", "known_error": "In our test of r²SCAN near 300 K on 44 crystals that are bonded in three dimensions, it lay typically 13% above single crystals' measured values and 50% above polycrystals', and one in ten was off by a factor of 2. None of those was a metal or a magnet, or held hydrogen."}, "notes": ["The conductivity is a mean over directions, for the perfect lattice as it is at 0 K, whether or not that survives to this temperature.", "The force constants were fitted to the forces in 58 randomly displaced supercells, with Born charges found by perturbation theory with PBEsol+U, on the crystal as relaxed in that, with a U of 3.5 eV on Fe.", "The forces are those of the antiferromagnetic state that was calculated, at 0 K. Heat that the spins carry is left out, and so is their scattering of phonons. That scattering would lower the lattice's part, above all where the spins are disordered. In our test at 300 K, MnF₂, MnO and MnTe, and NiO and Fe₂O₃ with a U, came out at 0.7 to 1.4 times their measured conductivities, but Cr₂O₃ at 3.4 times.", "The strongest bonds set the cubic forces' share, which says little of a loosely held atom.", "The carriers' medians are weighted by the heat that each mode carries, and that of the free path needn't be the product of the other two. These medians follow whichever modes still carry the heat, so more scattering can raise them.", "Branches are counted from the lowest at each wavevector.", "The phonons' mesh has 315 wavevectors, and a listed mode's share of the heat is that of all its equivalent wavevectors together. The modes nearest Γ also stand for the longer waves that the mesh misses, so their shares, and those of the lowest frequencies, depend on the mesh.", "Tunnelling between branches is in the conductivity, and is left out of the shares of the heat and of the medians.", "The grains' walls are taken to scatter every phonon. The values by axis within one grain have the bulk crystal's tunnelling.", "An element's sites are numbered in the order in which the structure lists them.", "The heat capacity and the diffusivity too are the vibrations' alone.", "Wavevectors q are in the reciprocal axes of the conventional cell.", "The remaining notes are on the crystal's structure and ground state.", "In our tests on oxides, the gap in r²SCAN with a U missed measured ones by 0.5 eV on average, and was about as often too wide as too narrow.", "r²SCAN+U can choose the wrong magnetic order, or give one to a crystal that really has none."], "structure": {"cell": {"a": 9.852, "b": 5.815, "c": 4.807}, "sites": [["Fe", "4c", 0.2258, 0.25, 0.0437], ["P", "4c", 0.4055, 0.25, 0.5964], ["O", "4c", 0.0561, 0.25, 0.8407], ["O", "4c", 0.3811, 0.25, 0.2858], ["O", "8d", 0.1692, 0.5452, 0.2435]], "relaxed_in": "r²SCAN+U (U = 2.5 eV on Fe)", "starting_structure": "a measured one from the Crystallography Open Database"}, "values": {"conductivity_W_per_m_K": 8.3, "conductivity_by_axis_W_per_m_K": {"a": 7.9, "b": 8.0, "c": 9.1}, "isotopically_pure_conductivity_W_per_m_K": 8.3, "conductivity_in_100_nm_grains_W_per_m_K": 5.1, "conductivity_by_axis_within_one_100_nm_grain_W_per_m_K": {"a": 4.8, "b": 5.5, "c": 5.1}, "frequency_below_which_heat_is_carried_in_100_nm_grains_cm-1": {"50%": 91, "90%": 212}, "percent_of_heat_by_the_lowest_three_branches_in_100_nm_grains": 63, "lattice_thermal_diffusivity_mm2_per_s": 3.5, "isochoric_heat_capacity_MJ_per_m3_K": 2.36, "heat_carriers": {"median_free_path_nm": 45, "median_speed_km_per_s": 3.5, "median_lifetime_ps": 12, "percent_of_heat_capacity_that_carries_half_the_heat": 0.88}, "frequency_below_which_heat_is_carried_cm-1": {"50%": 68, "90%": 163}, "percent_of_heat_by_frequency_cm-1": {"0 to 50": 35, "50 to 75": 21, "75 to 100": 17, "100 to 125": 10, "125 to 150": 6, "150 to 175": 2, "175 to 200": 2, "200 to 225": 1, "225 to 250": 1, "over 250": 5}, "percent_of_heat_by_branch": {"1": 22, "2": 32, "3": 22, "4": 6, "5": 5, "6": 2, "7 to 72": 12}, "modes_that_carry_the_most_heat": [{"branch": 3, "at": "q = (0, 0, 1/9)", "equivalent_wavevectors": 2, "frequency_cm-1": 46, "speed_km_per_s": 5.7, "lifetime_ps": 68, "percent_of_heat": 5.0}, {"branch": 2, "at": "q = (1/5, 0, 1/9)", "equivalent_wavevectors": 4, "frequency_cm-1": 38, "speed_km_per_s": 3.6, "lifetime_ps": 99, "percent_of_heat": 4.8}, {"branch": 2, "at": "q = (0, 1/7, 1/9)", "equivalent_wavevectors": 4, "frequency_cm-1": 46, "speed_km_per_s": 4.0, "lifetime_ps": 47, "percent_of_heat": 2.9}, {"branch": 2, "at": "q = (0, 0, 1/9)", "equivalent_wavevectors": 2, "frequency_cm-1": 28, "speed_km_per_s": 3.6, "lifetime_ps": 88, "percent_of_heat": 2.6}, {"branch": 2, "at": "q = (1/5, 1/7, 0)", "equivalent_wavevectors": 4, "frequency_cm-1": 47, "speed_km_per_s": 4.4, "lifetime_ps": 34, "percent_of_heat": 2.5}, {"branch": 2, "at": "q = (1/5, 1/7, 1/9)", "equivalent_wavevectors": 8, "frequency_cm-1": 55, "speed_km_per_s": 4.2, "lifetime_ps": 20, "percent_of_heat": 2.4}, {"branch": 3, "at": "q = (1/5, 0, 1/9)", "equivalent_wavevectors": 4, "frequency_cm-1": 60, "speed_km_per_s": 5.1, "lifetime_ps": 24, "percent_of_heat": 2.3}, {"branch": 2, "at": "q = (0, 1/7, 0)", "equivalent_wavevectors": 2, "frequency_cm-1": 32, "speed_km_per_s": 3.8, "lifetime_ps": 60, "percent_of_heat": 2.2}], "heat_capacity_weighted_anharmonic_linewidth_percent_of_frequency": 1.7, "cubic_forces_at_classical_thermal_displacements_percent_of_harmonic": 13, "four_phonon_percent_of_heat_carrying_phonons_scattering": 5, "tunnelling_percent_of_conductivity": 4}, "ground_state": {"method": "r²SCAN+U", "program": "dft", "energy_above_hull_meV_per_atom": 0, "magnetic_order": "antiferromagnetic"}, "notes_on_the_results": {"notes": ["The conductivity would be 5% higher without four-phonon scattering, and unchanged in the relaxation-time approximation.", "Our own correction for the longest sound waves, which phono3py's mesh samples poorly, gives 15% of the conductivity.", "Tunnelling isn't calculated again for the mean values without four-phonon scattering, with one isotope of each element and in grains, but is held at 0.29 W/(m K).", "By the fitted force constants, the lowest optical mode at Γ is 73 cm⁻¹, moving the atoms mostly along c, with 42% of its kinetic energy on O (28% on O3 and 12% on O2), 39% on Fe and 19% on P; and the lowest mode of the waves that double the cell, at q = (1/2, 0, 0), is 50 cm⁻¹, moving the atoms mostly along c, with 41% of its kinetic energy on O (24% on O3 and 11% on O2), 38% on Fe and 20% on P.", "A separate calculation of its harmonic spectrum, by frozen waves, found no imaginary mode at its own wavevectors."]}, "run_times": {"this_property": ["Drawing of randomly displaced supercells: 3 s on 4 vCPUs (AMD EPYC).", "r²SCAN+U single point, 62 runs (spin-polarised): from 21 s (72 atoms, 2×2×2 k-mesh) to 94 s (120 atoms, 6 k-points) on 16 vCPUs (AMD EPYC), summing to 37 min.", "PBEsol+U single point (24 atoms, 36 k-points, spin-polarised): 23 s on 4 vCPUs (AMD EPYC).", "PBEsol+U single point (24 atoms, 144 k-points, spin-polarised): 25 s on 16 vCPUs (AMD EPYC).", "PBEsol+U relaxation (24 atoms, 36 k-points, spin-polarised, 7 steps): 26 s on 16 vCPUs (AMD EPYC).", "PBEsol+U single point with band energies, 3 runs (24 atoms, 144 k-points, spin-polarised): from 25 s (bands at 7 k-points) to 55 s (bands at 72 k-points) on 16 vCPUs (AMD EPYC), summing to 1.8 min.", "PBEsol+U DFPT permittivity and Born charges with their ground state (24 atoms, 48 k-points, 192-point k-mesh for the field's response in a reduced basis, spin-polarised): 3.8 min on 16 vCPUs (AMD EPYC).", "phono3py and FourPhonon, phonon Boltzmann transport with three-phonon scattering and randomly sampled four-phonon processes, after a fit of force constants to given forces (24 atoms, 315 three-phonon q-points): 4.8 min on 16 vCPUs (AMD EPYC).", "Together these used 13 vCPU-hours."]}}